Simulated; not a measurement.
{"series": "Responses to fields and strains: GaN with n Sc on cation sites, in a cell of 48 formula units, with the dopants confined to every second basal plane, stress-free", "what_changes": "the number n", "about": "These values are gathered from the members' own records, and the series may have further members that aren't given here. A pair of members is compared in the methods that have both. The methods disagree on it if two put it in opposite orders, each by more than any stated margin, and it's otherwise too close to tell if one is within that margin. Signs are counted likewise. A percentage is null where the mean size is within the margin. Agreement between methods doesn't show that they're right.", "quantities": [{"quantity": "the wurtzite phase's static permittivity along c", "methods_and_checks": ["DFT, for one domain at 0 K, from structures that the learned potential PET-MAD proposed. Each functional has its own relaxations. Against measurements, the static permittivity of stress-free cells in r²SCAN+rVV10 had errors of +0 to +1% (2 values) in GaN."], "members": [{"member": "n = 0 (Ga48N48)", "r²SCAN+rVV10": 10.54, "r²SCAN": 10.63, "PBEsol": 11.19, "LDA": 10.7, "HSE06": 10.28}, {"member": "n = 8 (Ga40Sc8N48)", "r²SCAN+rVV10": 11.42, "r²SCAN": 11.51, "PBEsol": 12.11, "LDA": 11.69, "HSE06": 11.13}, {"member": "n = 12 (Ga36Sc12N48)", "r²SCAN+rVV10": 11.84, "r²SCAN": 11.92, "PBEsol": 12.59, "LDA": 12.2, "HSE06": 11.52}, {"member": "n = 16 (Ga32Sc16N48)", "r²SCAN+rVV10": 12.21, "r²SCAN": 12.29, "PBEsol": 13.03, "LDA": 12.66, "HSE06": 11.88}, {"member": "n = 20 (Ga28Sc20N48)", "r²SCAN+rVV10": 12.71, "r²SCAN": 12.75, "PBEsol": 13.61, "LDA": 13.29, "HSE06": 12.31}, {"member": "n = 24 (Ga24Sc24N48)", "r²SCAN+rVV10": 13.23, "r²SCAN": 13.27, "PBEsol": 14.33, "LDA": 14.05, "HSE06": 12.8}], "agreement": {"margin": 0.05, "all methods": {"on_each_member's_sign": {"agree": 6, "disagree": 0}, "on_each_pair's_order": {"agree": 15, "disagree": 0}}, "r²SCAN against r²SCAN+rVV10": {"on_each_member's_sign": {"agree": 6, "disagree": 0}, "on_each_pair's_order": {"agree": 15, "disagree": 0}, "mean_difference": 0.07, "mean_absolute_difference_as_percent_of_the_mean_size": 0.6, "mean_absolute_difference_in_changes_between_members_as_percent_of_their_mean_size": 2.3}, "PBEsol against r²SCAN+rVV10": {"on_each_member's_sign": {"agree": 6, "disagree": 0}, "on_each_pair's_order": {"agree": 15, "disagree": 0}, "mean_difference": 0.818, "mean_absolute_difference_as_percent_of_the_mean_size": 6.8, "mean_absolute_difference_in_changes_between_members_as_percent_of_their_mean_size": 16.7}, "LDA against r²SCAN+rVV10": {"on_each_member's_sign": {"agree": 6, "disagree": 0}, "on_each_pair's_order": {"agree": 15, "disagree": 0}, "mean_difference": 0.44, "mean_absolute_difference_as_percent_of_the_mean_size": 3.7, "mean_absolute_difference_in_changes_between_members_as_percent_of_their_mean_size": 24.4}, "HSE06 against r²SCAN+rVV10": {"on_each_member's_sign": {"agree": 6, "disagree": 0}, "on_each_pair's_order": {"agree": 15, "disagree": 0}, "mean_difference": -0.338, "mean_absolute_difference_as_percent_of_the_mean_size": 2.8, "mean_absolute_difference_in_changes_between_members_as_percent_of_their_mean_size": 6.7}}}, {"quantity": "the wurtzite phase's e33, in C/m²", "methods_and_checks": ["DFT, for one domain at 0 K, from structures that the learned potential PET-MAD proposed. Each functional has its own relaxations. This quantity wasn't checked against measurements in GaN."], "members": [{"member": "n = 0 (Ga48N48)", "r²SCAN+rVV10": 0.79, "r²SCAN": 0.73, "PBEsol": 0.75, "LDA": 0.81, "HSE06": 0.77}, {"member": "n = 8 (Ga40Sc8N48)", "r²SCAN+rVV10": 1.08, "r²SCAN": 1.01, "PBEsol": 1.03, "LDA": 1.11, "HSE06": 1.05}, {"member": "n = 12 (Ga36Sc12N48)", "r²SCAN+rVV10": 1.19, "r²SCAN": 1.11, "PBEsol": 1.15, "LDA": 1.22, "HSE06": 1.15}, {"member": "n = 16 (Ga32Sc16N48)", "r²SCAN+rVV10": 1.31, "r²SCAN": 1.22, "PBEsol": 1.27, "LDA": 1.35, "HSE06": 1.27}, {"member": "n = 20 (Ga28Sc20N48)", "r²SCAN+rVV10": 1.46, "r²SCAN": 1.36, "PBEsol": 1.44, "LDA": 1.53, "HSE06": 1.4}, {"member": "n = 24 (Ga24Sc24N48)", "r²SCAN+rVV10": 1.63, "r²SCAN": 1.52, "PBEsol": 1.65, "LDA": 1.76, "HSE06": 1.55}], "agreement": {"margin": 0.015, "all methods": {"on_each_member's_sign": {"agree": 6, "disagree": 0}, "on_each_pair's_order": {"agree": 15, "disagree": 0}}, "r²SCAN against r²SCAN+rVV10": {"on_each_member's_sign": {"agree": 6, "disagree": 0}, "on_each_pair's_order": {"agree": 15, "disagree": 0}, "mean_difference": -0.085, "mean_absolute_difference_as_percent_of_the_mean_size": 6.8, "mean_absolute_difference_in_changes_between_members_as_percent_of_their_mean_size": 6.4}, "PBEsol against r²SCAN+rVV10": {"on_each_member's_sign": {"agree": 6, "disagree": 0}, "on_each_pair's_order": {"agree": 15, "disagree": 0}, "mean_difference": -0.0283, "mean_absolute_difference_as_percent_of_the_mean_size": 2.8, "mean_absolute_difference_in_changes_between_members_as_percent_of_their_mean_size": 7.5}, "LDA against r²SCAN+rVV10": {"on_each_member's_sign": {"agree": 6, "disagree": 0}, "on_each_pair's_order": {"agree": 15, "disagree": 0}, "mean_difference": 0.0533, "mean_absolute_difference_as_percent_of_the_mean_size": 4.3, "mean_absolute_difference_in_changes_between_members_as_percent_of_their_mean_size": 12.5}, "HSE06 against r²SCAN+rVV10": {"on_each_member's_sign": {"agree": 6, "disagree": 0}, "on_each_pair's_order": {"agree": 15, "disagree": 0}, "mean_difference": -0.045, "mean_absolute_difference_as_percent_of_the_mean_size": 3.6, "mean_absolute_difference_in_changes_between_members_as_percent_of_their_mean_size": 7.1}}}, {"quantity": "the wurtzite phase's d33 with its plane clamped, in pm/V", "methods_and_checks": ["DFT, for one domain at 0 K, from structures that the learned potential PET-MAD proposed. Each functional has its own relaxations. This quantity wasn't checked against measurements in GaN."], "members": [{"member": "n = 0 (Ga48N48)", "r²SCAN+rVV10": 1.96, "r²SCAN": 1.82, "PBEsol": 1.96, "LDA": 1.98, "HSE06": 1.92}, {"member": "n = 8 (Ga40Sc8N48)", "r²SCAN+rVV10": 3.36, "r²SCAN": 3.16, "PBEsol": 3.39, "LDA": 3.41, "HSE06": 3.26}, {"member": "n = 12 (Ga36Sc12N48)", "r²SCAN+rVV10": 4.07, "r²SCAN": 3.82, "PBEsol": 4.15, "LDA": 4.17, "HSE06": 3.92}, {"member": "n = 16 (Ga32Sc16N48)", "r²SCAN+rVV10": 5.0, "r²SCAN": 4.68, "PBEsol": 5.13, "LDA": 5.16, "HSE06": 4.79}, {"member": "n = 20 (Ga28Sc20N48)", "r²SCAN+rVV10": 6.3, "r²SCAN": 5.79, "PBEsol": 6.52, "LDA": 6.64, "HSE06": 5.88}, {"member": "n = 24 (Ga24Sc24N48)", "r²SCAN+rVV10": 7.93, "r²SCAN": 7.25, "PBEsol": 8.57, "LDA": 8.83, "HSE06": 7.32}], "agreement": {"margin": 0.05, "all methods": {"on_each_member's_sign": {"agree": 6, "disagree": 0}, "on_each_pair's_order": {"agree": 15, "disagree": 0}}, "r²SCAN against r²SCAN+rVV10": {"on_each_member's_sign": {"agree": 6, "disagree": 0}, "on_each_pair's_order": {"agree": 15, "disagree": 0}, "mean_difference": -0.35, "mean_absolute_difference_as_percent_of_the_mean_size": 7.3, "mean_absolute_difference_in_changes_between_members_as_percent_of_their_mean_size": 9.3}, "PBEsol against r²SCAN+rVV10": {"on_each_member's_sign": {"agree": 6, "disagree": 0}, "on_each_pair's_order": {"agree": 15, "disagree": 0}, "mean_difference": 0.183, "mean_absolute_difference_as_percent_of_the_mean_size": 3.8, "mean_absolute_difference_in_changes_between_members_as_percent_of_their_mean_size": 9.6}, "LDA against r²SCAN+rVV10": {"on_each_member's_sign": {"agree": 6, "disagree": 0}, "on_each_pair's_order": {"agree": 15, "disagree": 0}, "mean_difference": 0.262, "mean_absolute_difference_as_percent_of_the_mean_size": 5.5, "mean_absolute_difference_in_changes_between_members_as_percent_of_their_mean_size": 13.5}, "HSE06 against r²SCAN+rVV10": {"on_each_member's_sign": {"agree": 6, "disagree": 0}, "on_each_pair's_order": {"agree": 15, "disagree": 0}, "mean_difference": -0.255, "mean_absolute_difference_as_percent_of_the_mean_size": 5.3, "mean_absolute_difference_in_changes_between_members_as_percent_of_their_mean_size": 9.8}}}, {"quantity": "the wurtzite phase's thickness coupling kt², in %", "methods_and_checks": ["DFT, for one domain at 0 K, from structures that the learned potential PET-MAD proposed. Each functional has its own relaxations. This quantity wasn't checked against measurements in GaN."], "members": [{"member": "n = 0 (Ga48N48)", "r²SCAN+rVV10": 1.6, "r²SCAN": 1.4, "PBEsol": 1.5, "LDA": 1.7, "HSE06": 1.6}, {"member": "n = 8 (Ga40Sc8N48)", "r²SCAN+rVV10": 3.5, "r²SCAN": 3.0, "PBEsol": 3.2, "LDA": 3.5, "HSE06": 3.4}, {"member": "n = 12 (Ga36Sc12N48)", "r²SCAN+rVV10": 4.4, "r²SCAN": 3.9, "PBEsol": 4.1, "LDA": 4.5, "HSE06": 4.2}, {"member": "n = 16 (Ga32Sc16N48)", "r²SCAN+rVV10": 5.7, "r²SCAN": 5.0, "PBEsol": 5.4, "LDA": 5.8, "HSE06": 5.5}, {"member": "n = 20 (Ga28Sc20N48)", "r²SCAN+rVV10": 7.6, "r²SCAN": 6.5, "PBEsol": 7.2, "LDA": 8.0, "HSE06": 7.0}, {"member": "n = 24 (Ga24Sc24N48)", "r²SCAN+rVV10": 10.0, "r²SCAN": 8.6, "PBEsol": 10.0, "LDA": 11.1, "HSE06": 9.1}], "agreement": {"margin": 0.15, "all methods": {"on_each_member's_sign": {"agree": 6, "disagree": 0}, "on_each_pair's_order": {"agree": 15, "disagree": 0}}, "r²SCAN against r²SCAN+rVV10": {"on_each_member's_sign": {"agree": 6, "disagree": 0}, "on_each_pair's_order": {"agree": 15, "disagree": 0}, "mean_difference": -0.733, "mean_absolute_difference_as_percent_of_the_mean_size": 13.4, "mean_absolute_difference_in_changes_between_members_as_percent_of_their_mean_size": 14.4}, "PBEsol against r²SCAN+rVV10": {"on_each_member's_sign": {"agree": 6, "disagree": 0}, "on_each_pair's_order": {"agree": 15, "disagree": 0}, "mean_difference": -0.233, "mean_absolute_difference_as_percent_of_the_mean_size": 4.3, "mean_absolute_difference_in_changes_between_members_as_percent_of_their_mean_size": 4.7}, "LDA against r²SCAN+rVV10": {"on_each_member's_sign": {"agree": 6, "disagree": 0}, "on_each_pair's_order": {"agree": 15, "disagree": 0}, "mean_difference": 0.3, "mean_absolute_difference_as_percent_of_the_mean_size": 5.5, "mean_absolute_difference_in_changes_between_members_as_percent_of_their_mean_size": 11.5}, "HSE06 against r²SCAN+rVV10": {"on_each_member's_sign": {"agree": 6, "disagree": 0}, "on_each_pair's_order": {"agree": 15, "disagree": 0}, "mean_difference": -0.333, "mean_absolute_difference_as_percent_of_the_mean_size": 6.1, "mean_absolute_difference_in_changes_between_members_as_percent_of_their_mean_size": 10.8}}}, {"quantity": "the wurtzite phase's C33, in GPa", "methods_and_checks": ["DFT, for one domain at 0 K, from structures that the learned potential PET-MAD proposed. Each functional has its own relaxations. Against measurements, the stiffness of stress-free cells in r²SCAN+rVV10 had errors of −2 to +5% (5 values) in GaN."], "members": [{"member": "n = 0 (Ga48N48)", "r²SCAN+rVV10": 404.0, "r²SCAN": 399.0, "PBEsol": 382.0, "LDA": 409.0, "HSE06": 401.0}, {"member": "n = 8 (Ga40Sc8N48)", "r²SCAN+rVV10": 322.0, "r²SCAN": 320.0, "PBEsol": 305.0, "LDA": 324.0, "HSE06": 322.0}, {"member": "n = 12 (Ga36Sc12N48)", "r²SCAN+rVV10": 292.0, "r²SCAN": 291.0, "PBEsol": 277.0, "LDA": 294.0, "HSE06": 294.0}, {"member": "n = 16 (Ga32Sc16N48)", "r²SCAN+rVV10": 261.0, "r²SCAN": 261.0, "PBEsol": 248.0, "LDA": 262.0, "HSE06": 264.0}, {"member": "n = 20 (Ga28Sc20N48)", "r²SCAN+rVV10": 232.0, "r²SCAN": 234.0, "PBEsol": 220.0, "LDA": 231.0, "HSE06": 237.0}, {"member": "n = 24 (Ga24Sc24N48)", "r²SCAN+rVV10": 206.0, "r²SCAN": 209.0, "PBEsol": 193.0, "LDA": 200.0, "HSE06": 212.0}], "agreement": {"margin": 1.5, "all methods": {"on_each_member's_sign": {"agree": 6, "disagree": 0}, "on_each_pair's_order": {"agree": 15, "disagree": 0}}, "r²SCAN against r²SCAN+rVV10": {"on_each_member's_sign": {"agree": 6, "disagree": 0}, "on_each_pair's_order": {"agree": 15, "disagree": 0}, "mean_difference": -0.5, "mean_absolute_difference_as_percent_of_the_mean_size": 0.8, "mean_absolute_difference_in_changes_between_members_as_percent_of_their_mean_size": 4.1}, "PBEsol against r²SCAN+rVV10": {"on_each_member's_sign": {"agree": 6, "disagree": 0}, "on_each_pair's_order": {"agree": 15, "disagree": 0}, "mean_difference": -15.3, "mean_absolute_difference_as_percent_of_the_mean_size": 5.4, "mean_absolute_difference_in_changes_between_members_as_percent_of_their_mean_size": 5.0}, "LDA against r²SCAN+rVV10": {"on_each_member's_sign": {"agree": 6, "disagree": 0}, "on_each_pair's_order": {"agree": 15, "disagree": 0}, "mean_difference": 0.5, "mean_absolute_difference_as_percent_of_the_mean_size": 1.0, "mean_absolute_difference_in_changes_between_members_as_percent_of_their_mean_size": 5.0}, "HSE06 against r²SCAN+rVV10": {"on_each_member's_sign": {"agree": 6, "disagree": 0}, "on_each_pair's_order": {"agree": 15, "disagree": 0}, "mean_difference": 2.17, "mean_absolute_difference_as_percent_of_the_mean_size": 1.1, "mean_absolute_difference_in_changes_between_members_as_percent_of_their_mean_size": 4.7}}}]}